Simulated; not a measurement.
{"formula": "PtSeS", "space_group": "R-3m", "property": "effective masses", "method": {"name": "r²SCAN+rVV10 without spin–orbit coupling or phonons, as the bare bands' conductivity masses, averaged over each edge's carriers at 300 K", "program": "The DFT code and BoltzTraP2 26.3.1", "known_error": "In our tests against HSE06 with spin–orbit coupling, r²SCAN's mean masses were 8% off for the electrons of 12 semiconductors and 13% off for the holes of nine, which were mostly too light."}, "notes": ["A carrier's mass is the harmonic mean over directions.", "The distance to the next band is the least at one k-point, among the states within 0.1 eV of the edge.", "Spin–orbit coupling on its heavy atoms can change the masses markedly.", "Coordinates of k are in the reciprocal axes of the conventional cell."], "caution": "Some of these results are doubtful; see the notes after them.", "structure": {"cell": {"a": 3.619, "c": 33.196}, "sites": [["Pt", "6c", 0, 0, 0.0851], ["Se", "6c", 0, 0, 0.3782], ["S", "6c", 0, 0, 0.2115]], "relaxed_in": "r²SCAN+rVV10", "starting_structure": "a calculated one from the Open Quantum Materials Database"}, "values": {"electron_mass_mₑ": 0.33, "electron_masses_by_direction_mₑ": {"in the ab plane": 0.33, "along c": 0.34}, "electron_density_of_states_mass_mₑ": 1.1, "effective_density_of_conduction_states_at_300_K_per_cm3": 3e+19, "conduction_bottom_at": "near k = (0, 0.27, 1.12)", "distance_to_the_next_conduction_band_eV": 0.58, "hole_mass_mₑ": 1.1, "hole_masses_by_direction_mₑ": {"in the ab plane": 1.2, "along c": 0.91}, "hole_density_of_states_mass_mₑ": 4.6, "effective_density_of_valence_states_at_300_K_per_cm3": 2.5e+20, "valence_top_at": "near k = (0.12, 0, 0.5)", "distance_to_the_next_valence_band_eV": 0.18}, "ground_state": {"method": "r²SCAN+rVV10", "program": "dft", "energy_above_hull_meV_per_atom": 26, "magnetic_order": "none"}, "notes_on_the_results": {"notes": ["HSE06 puts the valence top at Γ, so the holes' masses may differ from these.", "The remaining notes are on the crystal's structure and ground state.", "Another structure of this formula, one from the Materials Project in space group P3m1, lies 15 meV per atom below the crystal.", "At its size, the gap in r²SCAN+rVV10 is typically 20 to 40% too narrow, by our tests, and can be under half the real one."]}, "run_times": {"this_property": ["r²SCAN+rVV10 single point with band energies, 2 runs (6 atoms, 196 k-points): 5 s (bands at 1 k-point) and 7 s (bands at 49 k-points) on 4 vCPUs (Intel Xeon).", "r²SCAN+rVV10 single point with band energies, 5 runs (6 atoms, 196 k-points): from 5 s (bands at 270 k-points) to 9 s (bands at 320 k-points) on 16 vCPUs (AMD EPYC), summing to 36 s.", "BoltzTraP2, band interpolation and Boltzmann transport (6 atoms, 4 bands, 798 irreducible k-points): 33 s on 4 vCPUs (Intel Xeon).", "Together these used 13 vCPU-minutes."]}}